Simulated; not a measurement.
{"formula": "Cu3AsS4", "space_group": "Pmn2_1", "property": "point defect", "of": {"defect": "interstitial As"}, "method": {"name": "r²SCAN supercell at one k-point, searched from several starting structures in PBEsol, corrected for its size, and set against HSE06's band edges", "program": "VASP 6.6.1, with our DFT code for the band edges and the permittivity, and pydefect 0.10.1 for the correction", "known_error": "This sort of defect wasn't checked systematically, but donors' levels deeper than 0.1 eV were 0.4 eV from measured ones on average, and anion vacancies' 0.6 eV; formation energies were 0.5 eV off for Schottky and Frenkel pairs, nearly all in halides, and a like calculation of neutral oxygen vacancies was 0.8 eV off."}, "notes": ["Charges from +3 to −1 were calculated, in a supercell of 64 atoms whose images lie 11.5 Å apart. There, at one mean-value k-point, away from Γ, VASP relaxed 18 defect structures with PBEsol, and then, with r²SCAN, the best at each charge that the defect held. A relaxation stops, often at its first step in the second functional, once it is predicted to gain under 4 meV more in the first or 8 meV in the second, and that gain is counted. One that runs out of steps may have up to 50 meV left. The size correction (after Kumagai and Oba) uses a static permittivity of 13.2 to 14.4 by axis, from our DFT code's perturbation theory with r²SCAN. That functional gives this crystal a direct gap of only 0.16 eV, so the permittivity is a rough one, from a coarse k-mesh that avoids the points of high symmetry.", "The remaining notes are on the crystal's structure and ground state.", "r²SCAN puts Cu's and Ag's filled d levels too high, so such a compound's gap is typically 0.6 to 1.1 eV too narrow, and can close."], "caution": "Some of these results are doubtful; see the notes after them.", "values": {"host_band_gap_eV": 0.94, "stable_charges": [1, -1], "further_charges_may_be_stable": true, "transition_levels": [{"charges": "+1/-1", "above_valence_band_eV": 0.33, "below_conduction_band_eV": 0.61}], "formation_energy_with_fermi_level_at_valence_band_top_eV": {"+1": 2.8, "-1": 3.46}, "formation_energy_with_fermi_level_in_mid_gap_eV": 2.99, "growth_for_these_energies": {"favours_the_defect": "most", "chemical_potentials_from_elements_at_0_K_eV": {"As": -0.7}, "in_equilibrium_with": ["the phases into which the crystal would decompose, in its place", "solid Cu₉As₄S₁₂ (structure by analogy)"]}}, "structure": {"cell": {"a": 7.373, "b": 6.407, "c": 6.127}, "sites": [["Cu", "2a", 0, 0.1595, 0], ["Cu", "4b", 0.2494, 0.3285, 0.5047], ["As", "2a", 0, 0.83, 0.498], ["S", "2a", 0, 0.1575, 0.3719], ["S", "2a", 0, 0.8268, 0.8646], ["S", "4b", 0.2489, 0.6626, 0.3747]], "relaxed_in": "r²SCAN", "starting_structure": "a measured one from the Crystallography Open Database"}, "ground_state": {"method": "r²SCAN", "program": "our DFT code", "energy_above_hull_meV_per_atom": 24, "magnetic_order": "none"}, "notes_on_the_results": {"notes": ["Aligned by the mean electrostatic potential, HSE06's valence-band top lies 0.61 eV below r²SCAN's, and its conduction-band bottom 0.15 eV above r²SCAN's, whose gap is 0.18 eV with the supercell's settings. Unless it is said below, a deep level stays put while those edges move, so its depth changes by that edge's shift.", "The level (+1/−1) is where those two charges cross, but the charge 0 may be stable between them, since not every starting structure settled in the search for a distortion that traps its hole. The charge of +1 may not be stable at all, since the state at a charge of 0 may lie lower.", "At a charge of +1, it has 3 S at 2.29 to 2.70 Å and 3 Cu at 2.37 to 2.47 Å. At a charge of −1, it has 2 S at 2.21 to 2.28 Å, 1 Cu at 2.44 Å and 1 As at 2.45 Å, and one S atom has moved 0.9 Å away from it.", "These energies put the crystal 24 meV per atom above its competing phases of other formulas, which is within the functional's error, so it is taken as level with them, which narrows the chemical potentials' range or fixes them. From its element at 0 K, whatever else that would form, it costs 0.70 eV less.", "Not every starting structure settled in the search for a distortion that traps a hole at a charge of −1, so a lower state at a charge of 0 may have been missed.", "These further numbers aren't settled. With a calculated band mass of 0.59 free-electron masses, a hydrogen-like model would bind the hole at a charge of 0 by roughly 0.043 eV.", "The level (+1/−1) lies inside r²SCAN's own valence band, and would leave the gap if it moved with that edge to HSE06's. Only its likeliest places were calculated, so a lower one may have been missed. Only the nearest neighbours are listed, so longer bonds may be left out.", "Another form of this crystal is 2 meV per atom lower, so this one may be unstable to a distortion that this supercell can't hold."]}, "run_times": {"this_property": ["Our DFT code, r²SCAN single point (16 atoms, 36 k-points): 14 s on 4 vCPUs (AMD EPYC).", "Our DFT code, HSE06 single point with band energies, 2 runs (16 atoms, 54 k-points): 2.5 min (bands at 2 k-points) and 2.8 min (bands at 4 k-points) on 16 vCPUs (AMD EPYC).", "Our DFT code, HSE06 single point (16 atoms, 54 k-points): 87 s on 16 vCPUs (AMD EPYC).", "Our DFT code, r²SCAN single point with band energies (16 atoms, 64 k-points, bands at 4 k-points): 14 s on 4 vCPUs (AMD EPYC).", "Our DFT code, r²SCAN DFPT permittivity and Born charges with their ground state (16 atoms, 36 k-points): 4.2 min on 16 vCPUs (AMD EPYC).", "Our DFT code, r²SCAN DFPT Γ-point phonons with their ground state (16 atoms, 36 k-points): 45 min on 16 vCPUs (AMD EPYC).", "pydefect, finite-size charge corrections, 18 runs: 2 to 3 s each on 4 vCPUs, summing to 39 s.", "Its runs, timed or not, include those on the perfect crystal, and any on an element, but not those behind its hull of competing phases."]}}